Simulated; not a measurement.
{"formula": "Cu2ZnSiSe2S2", "space_group": "C2", "property": "point defect", "of": {"defect": "Al on Zn's site"}, "method": {"name": "r²SCAN supercell at one k-point, searched from several starting structures in PBEsol, corrected for its size, and set against HSE06's band edges", "program": "VASP 6.6.1, with our DFT code for the band edges and the permittivity, and pydefect 0.10.1 for the correction"}, "notes": ["Charges from +1 to −1 were calculated, in a supercell of 48 atoms whose images lie 10.1 Å apart. There, at one mean-value k-point, away from Γ, VASP relaxed eleven defect structures with PBEsol, and then, with r²SCAN, the best at each charge that the defect held. A relaxation stops, often at its first step in the second functional, once it is predicted to gain under 4 meV more in the first or 8 meV in the second, and that gain is counted. One that runs out of steps may have up to 50 meV left. The size correction (after Kumagai and Oba) uses a static permittivity of 9.2 to 10.2 by axis.", "The remaining notes are on the crystal's structure and ground state.", "r²SCAN puts Cu's and Ag's filled d levels too high, so such a compound's gap is typically 0.6 to 1.1 eV too narrow, and can close."], "caution": "Some of these results are doubtful; see the notes after them.", "structure": {"cell": {"a": 12.006, "b": 5.363, "c": 5.373, "beta": 116.04}, "sites": [["Cu", "4c", 0.2502, 0, 0.2811], ["Zn", "2a", 0, 0.4911, 0], ["Si", "2b", 0, 0.0148, 0.5], ["Se", "4c", 0.1277, 0.7682, 0.8631], ["S", "4c", 0.1204, 0.2381, 0.3859]], "relaxed_in": "r²SCAN", "starting_structure": "a calculated one from the Open Quantum Materials Database"}, "values": {"host_band_gap_eV": 2.06, "stable_charges": [1, -1], "further_charges_may_be_stable": true, "transition_levels": [{"charges": "+1/-1", "above_valence_band_eV": 1.97, "below_conduction_band_eV": 0.09}], "formation_energy_with_fermi_level_at_valence_band_top_eV": {"+1": -0.09, "-1": 3.84}, "formation_energy_with_fermi_level_in_mid_gap_eV": 0.94, "growth_for_these_energies": {"favours_the_defect": "most", "chemical_potentials_from_elements_at_0_K_eV": {"Al": -1.87, "Zn": -1.08}, "in_equilibrium_with": ["the phases into which the crystal would decompose, in its place", "solid Cu₄Si from our own calculations", "solid ZnSe from the Materials Project", "solid Cu₃SiSe₄ from OQMD", "solid Cu₂ZnSiS₄ from the Materials Project", "solid SiSe₂ (structure by analogy)", "solid CuAlS₂ from the Materials Project"]}}, "ground_state": {"method": "r²SCAN", "program": "our DFT code", "energy_above_hull_meV_per_atom": 10, "magnetic_order": "none"}, "notes_on_the_results": {"notes": ["Aligned by the mean electrostatic potential, HSE06's valence-band top lies 0.66 eV below r²SCAN's, and its conduction-band bottom 0.15 eV above r²SCAN's, whose gap is 1.25 eV with the supercell's settings. Unless it is said below, a deep level stays put while those edges move, so its depth changes by that edge's shift.", "The level (+1/−1) takes more than one electron at once, but there the charge 0 lies 0.03 eV higher with its electron self-trapped (and its self-interaction taken out), so near that a negative U isn't shown.", "At a charge of +1, it has 2 S at 2.31 Å and 2 Se at 2.42 Å, where Zn had 2 S at 2.37 Å and 2 Se at 2.47 Å. At a charge of −1, it has 2 S at 2.27 to 2.38 Å, 1 Si at 2.43 Å and 2 Se at 2.50 to 2.87 Å, where Zn had 2 S at 2.37 Å and 2 Se at 2.47 Å, and lies 0.7 Å off the site.", "These energies put the crystal 10 meV per atom above its competing phases of other formulas, which is within the functional's error, so it is taken as level with them, which narrows the chemical potentials' range or fixes them.", "These further numbers aren't settled. The distortion that traps the electron costs 0.50 eV, so that its light would peak at 1.50 eV.", "With the Fermi level at the valence-band top, the formation energy is 1.90 eV at a charge of 0. By these runs that charge is never stable.", "With the Fermi level less than 0.09 eV above the valence-band top its energy is below zero, so it would form until it had pushed the Fermi level back.", "The level (+1/−1) lies so near the conduction-band bottom that the charge −1 may not be stable. Only the nearest neighbours are listed, so longer bonds may be left out."], "on_the_method": {"known_error": "Twenty donors' levels were 0.15 eV from measured ones on average, but the seven deeper than 0.1 eV were 0.4 off and the worst 1.4; formation energies were 0.5 eV off for Schottky and Frenkel pairs, nearly all in halides, and a like calculation of neutral oxygen vacancies was 0.8 eV off."}}, "run_times": {"this_property": ["Our DFT code, r²SCAN single point (8 atoms, 60 k-points): 18 s on 4 vCPUs (AMD EPYC 7R13).", "Our DFT code, HSE06 single point with band energies (8 atoms, 5×5×5 k-mesh, bands at 2 k-points): 68 s on 16 vCPUs (AMD EPYC).", "Our DFT code, r²SCAN single point with band energies (8 atoms, 128 k-points, bands at 4 k-points): 18 s on 4 vCPUs (Intel Xeon 6975P-C).", "Our DFT code, r²SCAN DFPT Γ-point phonons, permittivity and Born charges with their ground state (8 atoms, 128 k-points, further k-points of its own for the field's response): 6 s on one H100 GPU.", "pydefect, finite-size charge corrections, 16 runs: 2 to 3 s each on 4 vCPUs, summing to 34 s.", "Its runs, timed or not, include those on the perfect crystal, and any on an element, but not those behind its hull of competing phases."]}}